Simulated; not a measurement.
{"formula": "Sr6Sb2AsP", "space_group": "P2_1/c", "property": "lattice thermal conductivity", "of": {"temperature_K": 300}, "method": {"name": "the phonons' Boltzmann equation with three-phonon, four-phonon and isotope scattering, and wave-like tunnelling between branches, on forces from r²SCAN+rVV10", "program": "The DFT code, phono3py 4.13 and FourPhonon 1.3, with our own scripts for the force constants", "known_error": "In our test of r²SCAN near 300 K on 44 crystals that are bonded in three dimensions, it lay typically 13% above single crystals' measured values and 50% above polycrystals', and one in ten was off by a factor of 2."}, "notes": ["Sb and As are ordered here on sites with like surroundings, over which a real sample may mix them at random. The conductivity is the ordered model's. Scattering by disorder is left out, so the disordered alloy's may be several times lower, above all where it mixes unlike masses.", "The conductivity is a mean over directions, for the perfect lattice as it is at 0 K, whether or not that survives to this temperature.", "The force constants were fitted to the forces in 70 randomly displaced supercells, with Born charges found by perturbation theory with r²SCAN.", "The strongest bonds set the cubic forces' share, which says little of a loosely held atom.", "The carriers' medians are weighted by the heat that each mode carries, and that of the free path needn't be the product of the other two. These medians follow whichever modes still carry the heat, so more scattering can raise them.", "Branches are counted from the lowest at each wavevector.", "The phonons' mesh has 315 wavevectors, and a listed mode's share of the heat is that of all its equivalent wavevectors together. The modes nearest Γ also stand for the longer waves that the mesh misses, so their shares, and those of the lowest frequencies, depend on the mesh. The four-phonon rates are sampled at random, so the lifetime and share of a mode that is scattered mostly that way can be far off.", "Tunnelling between branches is in the conductivity, and is left out of the shares of the heat and of the medians.", "An element's sites are numbered in the order in which the structure lists them.", "Wavevectors q are in the reciprocal axes of the conventional cell.", "The values leave out spin–orbit coupling.", "The remaining notes are on the crystal's structure and ground state.", "The gap in r²SCAN+rVV10 is typically 20 to 30% too narrow, by our tests."], "values": {"conductivity_W_per_m_K": 0.68, "conductivity_by_axis_W_per_m_K": {"a": 0.59, "b": 0.71, "c": 0.67}, "principal_conductivities_W_per_m_K": [0.59, 0.71, 0.72], "isotopically_pure_conductivity_W_per_m_K": 0.68, "conductivity_in_100_nm_grains_W_per_m_K": 0.61, "conductivity_by_axis_within_one_100_nm_grain_W_per_m_K": {"a": 0.53, "b": 0.64, "c": 0.61}, "frequency_below_which_heat_is_carried_in_100_nm_grains_cm-1": {"50%": 65, "90%": 152}, "percent_of_heat_by_the_lowest_three_branches_in_100_nm_grains": 32, "lattice_thermal_diffusivity_mm2_per_s": 0.62, "isochoric_heat_capacity_MJ_per_m3_K": 1.09, "heat_carriers": {"median_free_path_nm": 2.8, "median_speed_km_per_s": 1.2, "median_lifetime_ps": 2.7, "percent_of_heat_capacity_that_carries_half_the_heat": 4.2}, "frequency_below_which_heat_is_carried_cm-1": {"50%": 51, "90%": 149}, "percent_of_heat_by_frequency_cm-1": {"0 to 20": 21, "20 to 40": 24, "40 to 60": 9, "60 to 80": 8, "80 to 100": 11, "100 to 120": 6, "120 to 140": 6, "140 to 160": 8, "160 to 180": 2, "over 180": 4}, "percent_of_heat_by_branch": {"1": 14, "2": 14, "3": 12, "4": 4, "5": 1, "6": 1, "7 to 60": 54}, "modes_that_carry_the_most_heat": [{"branch": 3, "at": "q = (0, 1/7, 0)", "equivalent_wavevectors": 2, "frequency_cm-1": 23, "speed_km_per_s": 3.9, "lifetime_ps": 18, "percent_of_heat": 3.9}, {"branch": 3, "at": "q = (1/9, 0, −1/5)", "equivalent_wavevectors": 2, "frequency_cm-1": 19, "speed_km_per_s": 3.4, "lifetime_ps": 19, "percent_of_heat": 2.7}, {"branch": 3, "at": "q = (1/9, 0, 0)", "equivalent_wavevectors": 2, "frequency_cm-1": 20, "speed_km_per_s": 3.4, "lifetime_ps": 14, "percent_of_heat": 2.1}, {"branch": 1, "at": "q = (1/9, 0, 0)", "equivalent_wavevectors": 2, "frequency_cm-1": 12, "speed_km_per_s": 2.0, "lifetime_ps": 37, "percent_of_heat": 1.9}, {"branch": 1, "at": "q = (1/9, 0, −1/5)", "equivalent_wavevectors": 2, "frequency_cm-1": 10, "speed_km_per_s": 1.9, "lifetime_ps": 41, "percent_of_heat": 1.8}, {"branch": 3, "at": "q = (0, 0, 1/5)", "equivalent_wavevectors": 2, "frequency_cm-1": 21, "speed_km_per_s": 3.3, "lifetime_ps": 11, "percent_of_heat": 1.6}, {"branch": 2, "at": "q = (0, 0, 1/5)", "equivalent_wavevectors": 2, "frequency_cm-1": 13, "speed_km_per_s": 2.2, "lifetime_ps": 26, "percent_of_heat": 1.6}, {"branch": 1, "at": "q = (1/9, 1/7, 0)", "equivalent_wavevectors": 4, "frequency_cm-1": 16, "speed_km_per_s": 1.8, "lifetime_ps": 20, "percent_of_heat": 1.6}], "heat_capacity_weighted_anharmonic_linewidth_percent_of_frequency": 3.6, "cubic_forces_at_classical_thermal_displacements_percent_of_harmonic": 19, "four_phonon_percent_of_heat_carrying_phonons_scattering": 21, "tunnelling_percent_of_conductivity": 29}, "structure": {"cell": {"a": 7.85, "b": 8.362, "c": 13.678, "beta": 125}, "sites": [["Sr", "4e", 0.1308, 0.1908, 0.4391], ["Sr", "4e", 0.2513, 0.6953, 0.4381], ["Sr", "4e", 0.3758, 0.0548, 0.2524], ["Sb", "4e", 0.227, 0.074, 0.7498], ["As", "2a", 0, 0, 0], ["P", "2d", 0.5, 0, 0.5]], "relaxed_in": "r²SCAN+rVV10", "starting_structure": "a calculated one from the Alexandria database"}, "ground_state": {"method": "r²SCAN+rVV10", "program": "dft", "energy_above_hull_meV_per_atom": 10, "magnetic_order": "none"}, "notes_on_the_results": {"notes": ["The direction of the lowest principal value lies 5° from a.", "The conductivity would be 26% higher without four-phonon scattering, and unchanged in the relaxation-time approximation.", "Our own correction for the longest sound waves, which phono3py's mesh samples poorly, gives 8% of the conductivity.", "The grains' walls are taken to scatter every phonon. The conductivity in grains includes 0.20 W/(m K) of tunnelling, which was calculated again with the walls' scattering added to the modes' widths. The values by axis within one grain include tunnelling.", "Tunnelling isn't calculated again for the mean values without four-phonon scattering and with one isotope of each element, but is held at 0.20 W/(m K).", "By the fitted force constants, the lowest optical mode at Γ is 26 cm⁻¹, with 70% of its kinetic energy on Sr (35% on Sr2 and 34% on Sr1) and 27% on Sb; and the lowest mode of the waves that double the cell, at q = (0, 0, 1/2), is 25 cm⁻¹, moving the atoms mostly along a, with 62% of its kinetic energy on Sr (25% on Sr1 and 24% on Sr2) and 29% on Sb. Under 40 cm⁻¹ the fit can be off by tens of cm⁻¹, and can hide a weak instability. A mode can be low because its atoms are heavy, so these shares needn't show which atom is held most loosely.", "A separate calculation of its harmonic spectrum, by frozen waves, found no imaginary mode at its own wavevectors."]}, "run_times": {"this_property": ["Drawing of randomly displaced supercells: 1 s on 4 vCPUs (AMD EPYC).", "r²SCAN+rVV10 single point, 74 runs: from 10 s (60 atoms, 4 k-points) to 2.2 min (100 atoms, 2×2×2 k-mesh) on 16 vCPUs, summing to 49 min.", "r²SCAN DFPT permittivity and Born charges with their ground state (20 atoms, 36 k-points, further k-points of its own for the field's response): 2.6 min on 16 vCPUs (Intel Xeon).", "phono3py and FourPhonon, phonon Boltzmann transport with three-phonon scattering and randomly sampled four-phonon processes, after a fit of force constants to given forces (20 atoms, 315 three-phonon q-points): 6.3 min on 16 vCPUs (AMD EPYC).", "Together these used 16 vCPU-hours."]}}